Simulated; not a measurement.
{"formula": "Sr2ZrSnO6", "space_group": "P2_1/c", "property": "shifts of the vibrations at Γ with pressure", "method": {"name": "harmonic modes at Γ, from force constants by perturbation theory in r²SCAN, in cells with 2% less and more volume, with the shape and atoms relaxed", "program": "The DFT code, with our own scripts for the modes and their slopes", "known_error": "In our tests on 14 insulators without moments, half of 62 measured slopes, all under 10 cm⁻¹ per GPa, were met within 0.4, and nine in ten within 1.1."}, "notes": ["A Grüneisen parameter is −d ln ν/d ln V, and a slope is that times the frequency over the bulk modulus, both at zero pressure and 0 K.", "In our tests, two codes' Grüneisen parameters differed by up to 0.15 for lines above 170 cm⁻¹, and mostly by up to 0.4 for those from 90 to 150, and none under 90 was compared. For a line near 90 cm⁻¹ that pressure softens fast, they were −5.9 and −4.4.", "Polar modes are taken at their transverse frequencies.", "The cell's angles change too, so the axes' changes needn't add up to the volume's.", "The values leave out spin–orbit coupling.", "The remaining notes are on the crystal's structure and ground state.", "The gap in r²SCAN is typically 20 to 30% too narrow, by our tests."], "structure": {"cell": {"a": 5.761, "b": 5.783, "c": 9.977, "beta": 125.22}, "sites": [["Sr", "4e", 0.2561, 0.026, 0.7504], ["Zr", "2a", 0, 0, 0], ["Sn", "2d", 0.5, 0, 0.5], ["O", "4e", 0.1842, 0.014, 0.2517], ["O", "4e", 0.256, 0.7172, 0.0357], ["O", "4e", 0.3188, 0.22, 0.0352]], "relaxed_in": "r²SCAN", "starting_structure": "a calculated one from the Alexandria database"}, "values": {"highest_mode_slope_cm-1_per_GPa": 6.2, "highest_mode_gruneisen_parameter": 1.3, "least_gruneisen_parameter_of_modes_from_50_cm-1": 0.4, "modes": [{"frequency_cm-1": 91, "symmetry": "Ag", "allowed_in": "Raman", "gruneisen_parameter": 2.8, "slope_cm-1_per_GPa": 1.5, "kinetic_energy_and_motion": "Sr 69%, O 31%"}, {"frequency_cm-1": 96, "symmetry": "Au", "allowed_in": "infrared", "gruneisen_parameter": 1.7, "slope_cm-1_per_GPa": 1.0, "kinetic_energy_and_motion": "Sr 73%"}, {"frequency_cm-1": 99, "symmetry": "Bu", "allowed_in": "infrared", "gruneisen_parameter": 2.7, "slope_cm-1_per_GPa": 1.6, "kinetic_energy_and_motion": "Sr 85%"}, {"frequency_cm-1": 109, "symmetry": "Au", "allowed_in": "infrared", "gruneisen_parameter": 2.4, "slope_cm-1_per_GPa": 1.6, "kinetic_energy_and_motion": "Sr 78%"}, {"frequency_cm-1": 110, "symmetry": "Ag", "allowed_in": "Raman", "gruneisen_parameter": 2.6, "slope_cm-1_per_GPa": 1.8, "kinetic_energy_and_motion": "Sr 58%, O 42%"}, {"frequency_cm-1": 116, "symmetry": "Bg", "allowed_in": "Raman", "gruneisen_parameter": 2.4, "slope_cm-1_per_GPa": 1.7, "kinetic_energy_and_motion": "Sr 98%"}, {"frequency_cm-1": 121, "symmetry": "Bu", "allowed_in": "infrared", "gruneisen_parameter": 1.6, "slope_cm-1_per_GPa": 1.2, "kinetic_energy_and_motion": "Sn 38%, O 31%, Zr 20%"}, {"frequency_cm-1": 123, "symmetry": "Bg", "allowed_in": "Raman", "gruneisen_parameter": 2.2, "slope_cm-1_per_GPa": 1.7, "kinetic_energy_and_motion": "O 71%, Sr 29%"}, {"frequency_cm-1": 130, "symmetry": "Au", "allowed_in": "infrared", "gruneisen_parameter": 1.7, "slope_cm-1_per_GPa": 1.3, "kinetic_energy_and_motion": "Sn 36%, Sr 26%, Zr 21%"}, {"frequency_cm-1": 131, "symmetry": "Bg", "allowed_in": "Raman", "gruneisen_parameter": 1.9, "slope_cm-1_per_GPa": 1.5, "kinetic_energy_and_motion": "O 91%"}, {"frequency_cm-1": 132, "symmetry": "Ag", "allowed_in": "Raman", "gruneisen_parameter": 2.9, "slope_cm-1_per_GPa": 2.4, "kinetic_energy_and_motion": "Sr 98%"}, {"frequency_cm-1": 140, "symmetry": "Au", "allowed_in": "infrared", "gruneisen_parameter": 3.1, "slope_cm-1_per_GPa": 2.7, "kinetic_energy_and_motion": "Sr 60%, O 18%, Sn 16%"}, {"frequency_cm-1": 141, "symmetry": "Bu", "allowed_in": "infrared", "gruneisen_parameter": 2.7, "slope_cm-1_per_GPa": 2.4, "kinetic_energy_and_motion": "Sr 49%, Sn 24%"}, {"frequency_cm-1": 144, "symmetry": "Bg", "allowed_in": "Raman", "gruneisen_parameter": 2.6, "slope_cm-1_per_GPa": 2.3, "kinetic_energy_and_motion": "Sr 71%, O 29%"}, {"frequency_cm-1": 153, "symmetry": "Bu", "allowed_in": "infrared", "gruneisen_parameter": 2.8, "slope_cm-1_per_GPa": 2.6, "kinetic_energy_and_motion": "Sr 59%, O 18%, Sn 15%"}, {"frequency_cm-1": 157, "symmetry": "Au", "allowed_in": "infrared", "gruneisen_parameter": 0.4, "slope_cm-1_per_GPa": 0.4, "kinetic_energy_and_motion": "Sn 57%, Zr 37%"}, {"frequency_cm-1": 162, "symmetry": "Bg", "allowed_in": "Raman", "gruneisen_parameter": 1.8, "slope_cm-1_per_GPa": 1.8, "kinetic_energy_and_motion": "Sr 85%"}, {"frequency_cm-1": 168, "symmetry": "Ag", "allowed_in": "Raman", "gruneisen_parameter": 2.5, "slope_cm-1_per_GPa": 2.6, "kinetic_energy_and_motion": "Sr 68%, O 32%"}, {"frequency_cm-1": 210, "symmetry": "Au", "allowed_in": "infrared", "gruneisen_parameter": 1.6, "slope_cm-1_per_GPa": 2.1, "kinetic_energy_and_motion": "O 46%, Zr 33%, Sn 20%"}, {"frequency_cm-1": 217, "symmetry": "Bu", "allowed_in": "infrared", "gruneisen_parameter": 1.7, "slope_cm-1_per_GPa": 2.3, "kinetic_energy_and_motion": "O 59%, Zr 23%"}, {"frequency_cm-1": 232, "symmetry": "Au", "allowed_in": "infrared", "gruneisen_parameter": 0.68, "slope_cm-1_per_GPa": 1.0, "kinetic_energy_and_motion": "O 86%"}, {"frequency_cm-1": 236, "symmetry": "Au", "allowed_in": "infrared", "gruneisen_parameter": 0.72, "slope_cm-1_per_GPa": 1.1, "kinetic_energy_and_motion": "O 80%"}, {"frequency_cm-1": 236, "symmetry": "Ag", "allowed_in": "Raman", "gruneisen_parameter": 2.29, "slope_cm-1_per_GPa": 3.3, "kinetic_energy_and_motion": "O 95%"}, {"frequency_cm-1": 245, "symmetry": "Bu", "allowed_in": "infrared", "gruneisen_parameter": 0.73, "slope_cm-1_per_GPa": 1.1, "kinetic_energy_and_motion": "O 63%, Zr 19%, Sn 16%"}, {"frequency_cm-1": 247, "symmetry": "Bu", "allowed_in": "infrared", "gruneisen_parameter": 0.76, "slope_cm-1_per_GPa": 1.1, "kinetic_energy_and_motion": "O 56%, Sn 21%, Zr 20%"}, {"frequency_cm-1": 263, "symmetry": "Au", "allowed_in": "infrared", "gruneisen_parameter": 1.86, "slope_cm-1_per_GPa": 3.0, "kinetic_energy_and_motion": "O 42%, Zr 30%"}, {"frequency_cm-1": 264, "symmetry": "Bu", "allowed_in": "infrared", "gruneisen_parameter": 1.08, "slope_cm-1_per_GPa": 1.8, "kinetic_energy_and_motion": "O 46%, Zr 35%, Sn 17%"}, {"frequency_cm-1": 269, "symmetry": "Au", "allowed_in": "infrared", "gruneisen_parameter": 0.92, "slope_cm-1_per_GPa": 1.5, "kinetic_energy_and_motion": "O 43%, Zr 38%, Sn 19%"}, {"frequency_cm-1": 271, "symmetry": "Ag", "allowed_in": "Raman", "gruneisen_parameter": 0.95, "slope_cm-1_per_GPa": 1.6, "kinetic_energy_and_motion": "O 100%"}, {"frequency_cm-1": 273, "symmetry": "Bu", "allowed_in": "infrared", "gruneisen_parameter": 0.82, "slope_cm-1_per_GPa": 1.4, "kinetic_energy_and_motion": "O 51%, Zr 32%"}, {"frequency_cm-1": 276, "symmetry": "Au", "allowed_in": "infrared", "gruneisen_parameter": 1.59, "slope_cm-1_per_GPa": 2.7, "kinetic_energy_and_motion": "O 58%, Sn 20%, Zr 19%"}, {"frequency_cm-1": 291, "symmetry": "Ag", "allowed_in": "Raman", "gruneisen_parameter": 0.9, "slope_cm-1_per_GPa": 1.6, "kinetic_energy_and_motion": "O 98%"}, {"frequency_cm-1": 305, "symmetry": "Bg", "allowed_in": "Raman", "gruneisen_parameter": 1.48, "slope_cm-1_per_GPa": 2.8, "kinetic_energy_and_motion": "O 96%"}, {"frequency_cm-1": 311, "symmetry": "Au", "allowed_in": "infrared", "gruneisen_parameter": 1.75, "slope_cm-1_per_GPa": 3.4, "kinetic_energy_and_motion": "O 46%, Sn 29%, Zr 23%"}, {"frequency_cm-1": 317, "symmetry": "Bu", "allowed_in": "infrared", "gruneisen_parameter": 1.66, "slope_cm-1_per_GPa": 3.2, "kinetic_energy_and_motion": "O 45%, Sn 29%, Zr 26%"}, {"frequency_cm-1": 319, "symmetry": "Bu", "allowed_in": "infrared", "gruneisen_parameter": 1.7, "slope_cm-1_per_GPa": 3.3, "kinetic_energy_and_motion": "O 48%, Sn 29%, Zr 22%"}, {"frequency_cm-1": 322, "symmetry": "Bg", "allowed_in": "Raman", "gruneisen_parameter": 1.41, "slope_cm-1_per_GPa": 2.8, "kinetic_energy_and_motion": "O 99%"}, {"frequency_cm-1": 325, "symmetry": "Bu", "allowed_in": "infrared", "gruneisen_parameter": 1.82, "slope_cm-1_per_GPa": 3.6, "kinetic_energy_and_motion": "O 86%"}, {"frequency_cm-1": 364, "symmetry": "Bu", "allowed_in": "infrared", "gruneisen_parameter": 0.43, "slope_cm-1_per_GPa": 1.0, "kinetic_energy_and_motion": "O 52%, Zr 23%, Sn 17%"}, {"frequency_cm-1": 382, "symmetry": "Au", "allowed_in": "infrared", "gruneisen_parameter": 0.83, "slope_cm-1_per_GPa": 1.9, "kinetic_energy_and_motion": "O 63%, Zr 18%, Sn 16%"}, {"frequency_cm-1": 387, "symmetry": "Bg", "allowed_in": "Raman", "gruneisen_parameter": 0.68, "slope_cm-1_per_GPa": 1.6, "kinetic_energy_and_motion": "O 99%"}, {"frequency_cm-1": 399, "symmetry": "Ag", "allowed_in": "Raman", "gruneisen_parameter": 0.93, "slope_cm-1_per_GPa": 2.3, "kinetic_energy_and_motion": "O 100%"}, {"frequency_cm-1": 406, "symmetry": "Ag", "allowed_in": "Raman", "gruneisen_parameter": 0.97, "slope_cm-1_per_GPa": 2.4, "kinetic_energy_and_motion": "O 100%"}, {"frequency_cm-1": 435, "symmetry": "Bg", "allowed_in": "Raman", "gruneisen_parameter": 1.02, "slope_cm-1_per_GPa": 2.7, "kinetic_energy_and_motion": "O 100%"}, {"frequency_cm-1": 457, "symmetry": "Au", "allowed_in": "infrared", "gruneisen_parameter": 0.83, "slope_cm-1_per_GPa": 2.4, "kinetic_energy_and_motion": "O 72%"}, {"frequency_cm-1": 542, "symmetry": "Bg", "allowed_in": "Raman", "gruneisen_parameter": 2.18, "slope_cm-1_per_GPa": 7.3, "kinetic_energy_and_motion": "O 100%; stretches Sn–O and Zr–O"}, {"frequency_cm-1": 543, "symmetry": "Ag", "allowed_in": "Raman", "gruneisen_parameter": 2.21, "slope_cm-1_per_GPa": 7.4, "kinetic_energy_and_motion": "O 100%; stretches Sn–O and Zr–O"}, {"frequency_cm-1": 546, "symmetry": "Ag", "allowed_in": "Raman", "gruneisen_parameter": 2.15, "slope_cm-1_per_GPa": 7.2, "kinetic_energy_and_motion": "O 100%; stretches Sn–O and Zr–O"}, {"frequency_cm-1": 573, "symmetry": "Au", "allowed_in": "infrared", "gruneisen_parameter": 2.1, "slope_cm-1_per_GPa": 7.4, "kinetic_energy_and_motion": "O 95%; stretches Zr–O and Sn–O"}, {"frequency_cm-1": 573, "symmetry": "Bu", "allowed_in": "infrared", "gruneisen_parameter": 1.98, "slope_cm-1_per_GPa": 7.0, "kinetic_energy_and_motion": "O 96%; stretches Sn–O and Zr–O"}, {"frequency_cm-1": 580, "symmetry": "Au", "allowed_in": "infrared", "gruneisen_parameter": 1.88, "slope_cm-1_per_GPa": 6.7, "kinetic_energy_and_motion": "O 96%; stretches Sn–O and Zr–O"}, {"frequency_cm-1": 585, "symmetry": "Au", "allowed_in": "infrared", "gruneisen_parameter": 1.98, "slope_cm-1_per_GPa": 7.1, "kinetic_energy_and_motion": "O 96%; stretches Sn–O and Zr–O"}, {"frequency_cm-1": 587, "symmetry": "Bu", "allowed_in": "infrared", "gruneisen_parameter": 1.94, "slope_cm-1_per_GPa": 7.0, "kinetic_energy_and_motion": "O 96%; stretches Sn–O and Zr–O"}, {"frequency_cm-1": 594, "symmetry": "Bu", "allowed_in": "infrared", "gruneisen_parameter": 1.88, "slope_cm-1_per_GPa": 6.9, "kinetic_energy_and_motion": "O 97%; stretches Sn–O and Zr–O"}, {"frequency_cm-1": 714, "symmetry": "Bg", "allowed_in": "Raman", "gruneisen_parameter": 1.41, "slope_cm-1_per_GPa": 6.2, "kinetic_energy_and_motion": "O 99%; stretches Sn–O and Zr–O"}, {"frequency_cm-1": 756, "symmetry": "Bg", "allowed_in": "Raman", "gruneisen_parameter": 1.29, "slope_cm-1_per_GPa": 6.0, "kinetic_energy_and_motion": "O 100%; stretches Sn–O and Zr–O"}, {"frequency_cm-1": 777, "symmetry": "Ag", "allowed_in": "Raman", "gruneisen_parameter": 1.3, "slope_cm-1_per_GPa": 6.2, "kinetic_energy_and_motion": "O 100%; stretches Sn–O and Zr–O"}], "bulk_modulus_GPa": 163, "percent_change_of_axes_for_1_percent_of_volume": {"a": 0.32, "b": 0.35, "c": 0.33}}, "ground_state": {"method": "r²SCAN", "program": "dft", "energy_above_hull_meV_per_atom": 0, "magnetic_order": "none"}, "notes_on_the_results": {"notes": ["A separate calculation of its harmonic spectrum, by frozen waves, found no imaginary mode at its own wavevectors."]}, "run_times": {"this_property": ["r²SCAN relaxation in a fixed cell, 9 runs (20 atoms, 150 k-points): from 13 s (1 step) to 32 s (4 steps) on 16 vCPUs (AMD EPYC), summing to 2.9 min.", "r²SCAN DFPT Γ-point phonons with their ground state, 3 runs (20 atoms, 36 k-points): 35 to 43 s each on 16 vCPUs (Intel Xeon), summing to 2.0 min.", "Together these used 78 vCPU-minutes."]}}